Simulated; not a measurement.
{"formula": "AgBi2TaO6", "space_group": "P2_1/c", "property": "Bader charges", "method": {"name": "r²SCAN, with Bader's analysis of the density", "program": "our DFT code", "known_error": "In our tests on over 100 crystals, our DFT code's and VASP's mean charges of an element differed by 0.01 e in the median, and by about 0.3 e at most, in perchlorates, where our DFT code's match a calculation with all the electrons."}, "notes": ["A Bader charge is not an oxidation state: in a salt it's usually smaller, and in an alloy it also counts how the atoms share the space.", "Our own script averages the atoms' charges, and gives any maximum of the density on a bond between two like atoms of a non-metal or metalloid to those atoms.", "The values leave out spin–orbit coupling.", "The remaining notes are on the crystal's structure and ground state.", "r²SCAN puts Cu's and Ag's filled d levels too high, so such a compound's gap is typically 0.8 to 1.5 eV too narrow, and can close.", "With spin–orbit coupling a gap in r²SCAN is usually too narrow, so it needn't be nearer the real one than the gap without."], "structure": {"cell": {"a": 5.742, "b": 5.26, "c": 11.191, "beta": 119.12}, "sites": [["Ag", "2a", 0, 0, 0], ["Bi", "4e", 0.2071, 0.0449, 0.7182], ["Ta", "2d", 0.5, 0, 0.5], ["O", "4e", 0.1573, 0.1953, 0.4232], ["O", "4e", 0.3015, 0.7636, 0.8653], ["O", "4e", 0.4164, 0.6732, 0.1356]], "relaxed_in": "r²SCAN", "starting_structure": "a calculated one from the Alexandria database"}, "values": {"mean_charges_e": {"Ag": 0.63, "Bi": 1.95, "Ta": 3.02, "O": -1.26}, "mean_basin_volumes_Å3": {"Ag": 19.8, "Bi": 18.4, "Ta": 9.1, "O": 13.6}}, "ground_state": {"method": "r²SCAN", "program": "our DFT code", "energy_above_hull_meV_per_atom": 51, "magnetic_order": "none"}, "run_times": {"this_property": ["Our DFT code, r²SCAN single point with Bader charges (20 atoms, 128 k-points): 14 s on 16 vCPUs (AMD EPYC)."]}}